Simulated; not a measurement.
{"series": "AlH(CH3)2* → Al(CH3)2* + H*, on the clean faces of conductors", "what_changes": "the face", "about": "These values are gathered from the members' own records, and the series may have further members that aren't given here. A pair of members is compared in the methods that have both. The methods disagree on it if two put it in opposite orders, each by more than any stated margin, and it's otherwise too close to tell if one is within that margin. Signs are counted likewise. A percentage is null where the mean size is within the margin. Agreement between methods doesn't show that they're right.", "quantities": [{"quantity": "the reaction's energy, in eV", "methods_and_checks": ["Plane-wave PAW DFT. rev-vdW-DF2 made the structures and vibrations, from starts that learned potentials proposed, and r²SCAN+rVV10, optB88-vdW and RPBE are single points on those structures. optB88-vdW is close kin to rev-vdW-DF2, so their agreement shows little, and RPBE has no dispersion, so it binds large fragments too weakly. A star marks what is adsorbed. Each fragment is alone in its cell on a clean face, where a film that grows is crowded and rough. Energies are electronic, with no zero-point energy unless they say so. Against 9 binding energies of H, O and small molecules on Ru, Rh and Ir, derived from measurements, the mean absolute error was 0.33 eV (29% of the mean size) in rev-vdW-DF2, 0.49 (43%) in r²SCAN+rVV10, 0.33 (29%) in optB88-vdW and 0.29 (25%) in RPBE. In rev-vdW-DF2, all of them were too strong. RPBE's error is mostly that of NH₃ and two alkanes, which it binds too weakly or not at all. In rev-vdW-DF2, 7 differences between them of over 0.2 eV (0.61 on average) were 25% off, and 100% had the right sign. So rev-vdW-DF2 missed our pass mark (0.2 eV and 25%, with differences under 50% off and 85% right in sign). Trends between faces are barely tested. No measured case had a halogen, a precursor or a large ligand, or was on Mo or a compound. In all 26 whole reactions that were checked against tabulated enthalpies (of metal halides, carbonyls and RuO₄), all four methods put the way from the gaseous precursor to the film too far uphill, by a mean 1.6 to 1.9 eV a molecule (47% to 57% of the mean size). Their spread doesn't show this error, and how it's shared among the steps is unknown."], "members": [{"member": "Al₃Sc(111)", "r²SCAN+rVV10": -0.33, "optB88-vdW": -0.31, "RPBE": -0.32}, {"member": "Al₃Ta(110)", "rev-vdW-DF2": 0.65, "r²SCAN+rVV10": 0.77, "optB88-vdW": 0.65, "RPBE": 0.62}, {"member": "Al₃Ti(110)", "rev-vdW-DF2": 0.01, "r²SCAN+rVV10": 0.07, "optB88-vdW": 0.02, "RPBE": 0.05}, {"member": "CoAl(110)", "rev-vdW-DF2": -0.03, "r²SCAN+rVV10": 0.01, "optB88-vdW": -0.01, "RPBE": -0.04}, {"member": "IrAl(110)", "note": "AlH(CH3)2* is 0.72 eV higher in rev-vdW-DF2 in the lowest pose found with no bond past the usual limit.", "rev-vdW-DF2": -0.04, "r²SCAN+rVV10": -0.11, "optB88-vdW": 0.06, "RPBE": 0.06}, {"member": "NiAl(100)", "rev-vdW-DF2": -0.11, "r²SCAN+rVV10": -0.07, "optB88-vdW": -0.13, "RPBE": -0.17}, {"member": "NiAl(110)", "rev-vdW-DF2": -0.1, "r²SCAN+rVV10": -0.14, "optB88-vdW": -0.07, "RPBE": -0.11}, {"member": "Ni₂Al₃(10-11)", "rev-vdW-DF2": 0.05, "r²SCAN+rVV10": -0.09, "optB88-vdW": 0.12, "RPBE": 0.13}, {"member": "RhAl(110)", "note": "AlH(CH3)2* is 0.44 eV higher in rev-vdW-DF2 in the lowest pose found with no bond past the usual limit.", "rev-vdW-DF2": 0.02, "r²SCAN+rVV10": -0.07, "optB88-vdW": 0.12, "RPBE": 0.13}, {"member": "RuAl(100)", "rev-vdW-DF2": 0.85, "r²SCAN+rVV10": 1.06, "optB88-vdW": 0.81, "RPBE": 0.76}, {"member": "RuAl(110)", "rev-vdW-DF2": -0.1, "r²SCAN+rVV10": -0.13, "optB88-vdW": -0.07, "RPBE": -0.05}, {"member": "γ-TiAl(110)", "rev-vdW-DF2": -0.22, "r²SCAN+rVV10": -0.19, "optB88-vdW": -0.24, "RPBE": -0.26}, {"member": "η₂-CuAl(001)", "rev-vdW-DF2": 0.24, "r²SCAN+rVV10": 0.39, "optB88-vdW": 0.2, "RPBE": 0.26}, {"member": "θ-CuAl₂(001)", "rev-vdW-DF2": 0.43, "r²SCAN+rVV10": 0.43, "optB88-vdW": 0.48, "RPBE": 0.51}, {"member": "θ-CuAl₂(101)", "rev-vdW-DF2": -0.11, "r²SCAN+rVV10": -0.16, "optB88-vdW": -0.08, "RPBE": -0.16}]}, {"quantity": "the barrier, as the rise from the reactants to the highest of them, the top and the products, in eV", "methods_and_checks": ["Plane-wave PAW DFT. rev-vdW-DF2 made the structures and vibrations, from starts that learned potentials proposed, and r²SCAN+rVV10, optB88-vdW and RPBE are single points on those structures. optB88-vdW is close kin to rev-vdW-DF2, so their agreement shows little, and RPBE has no dispersion, so it binds large fragments too weakly. A star marks what is adsorbed. Each fragment is alone in its cell on a clean face, where a film that grows is crowded and rough. Energies are electronic, with no zero-point energy unless they say so. Against 15 barriers of small molecules on Ru, Rh, Ir and NiAl, derived from measurements (three are those of functionals that match molecular beams, one of them RPBE), the mean absolute error was 0.41 eV (46% of the mean size) in rev-vdW-DF2, 0.50 (55%) in r²SCAN+rVV10, 0.35 (39%) in optB88-vdW and 0.16 (18%) in RPBE. On average rev-vdW-DF2 put the 7 from the gas 0.56 eV (77%) too low, the 5 splittings on the surface 0.29 eV (31%) too low and the 3 recombinations 0.28 eV (22%) too high. In rev-vdW-DF2, 29 differences between them of over 0.2 eV (0.87 on average) were 58% off, and 86% had the right sign. So rev-vdW-DF2 missed our pass mark (0.2 eV and 25%, with differences under 50% off and 85% right in sign). RPBE met it. Trends between faces are barely tested. No measured case had a halogen, a precursor or a large ligand, or was on Mo or a silicide. In all 26 whole reactions that were checked against tabulated enthalpies (of metal halides, carbonyls and RuO₄), all four methods put the way from the gaseous precursor to the film too far uphill, by a mean 1.6 to 1.9 eV a molecule (47% to 57% of the mean size). Their spread doesn't show this error, and how it's shared among the steps is unknown."], "members": [{"member": "Al₃Sc(111)", "rev-vdW-DF2": 0.0, "r²SCAN+rVV10": 0.0, "optB88-vdW": 0.01, "RPBE": 0.0}, {"member": "Al₃Ta(110)", "rev-vdW-DF2": 0.65, "r²SCAN+rVV10": 0.77, "optB88-vdW": 0.65, "RPBE": 0.62}, {"member": "Al₃Ti(110)", "rev-vdW-DF2": 0.39, "r²SCAN+rVV10": 0.47, "optB88-vdW": 0.39, "RPBE": 0.39}, {"member": "CoAl(110)", "note": "On PET-MAD the molecule broke as it landed in 37 of 112 tries, so it probably also has a faster way to split than this one.", "rev-vdW-DF2": 0.03, "r²SCAN+rVV10": 0.04, "optB88-vdW": 0.04, "RPBE": 0.02}, {"member": "IrAl(110)", "note": "The Al–H distance is already 2.11 Å in the minimum before this saddle, as such a bond is stretched in the reactant too. AlH(CH3)2* is 0.72 eV higher in rev-vdW-DF2 in the lowest pose found with no bond past the usual limit. On PET-MAD the molecule broke as it landed in 61 of 112 tries, so it probably also has a faster way to split than this one.", "rev-vdW-DF2": 0.31, "r²SCAN+rVV10": 0.34, "optB88-vdW": 0.33, "RPBE": 0.31}, {"member": "NiAl(100)", "rev-vdW-DF2": 0.43, "r²SCAN+rVV10": 0.52, "optB88-vdW": 0.42, "RPBE": 0.42}, {"member": "NiAl(110)", "rev-vdW-DF2": 0.06, "r²SCAN+rVV10": 0.05, "optB88-vdW": 0.08, "RPBE": 0.06}, {"member": "Ni₂Al₃(10-11)", "rev-vdW-DF2": 0.56, "r²SCAN+rVV10": 0.51, "optB88-vdW": 0.64, "RPBE": 0.67}, {"member": "RhAl(110)", "note": "The Al–H distance is already 2.03 Å in the minimum before this saddle, as such a bond is stretched in the reactant too. AlH(CH3)2* is 0.44 eV higher in rev-vdW-DF2 in the lowest pose found with no bond past the usual limit.", "rev-vdW-DF2": 0.05, "r²SCAN+rVV10": 0.05, "optB88-vdW": 0.12, "RPBE": 0.13}, {"member": "RuAl(100)", "rev-vdW-DF2": 1.08, "r²SCAN+rVV10": 1.28, "optB88-vdW": 1.05, "RPBE": 1.0}, {"member": "RuAl(110)", "note": "On PET-MAD the molecule broke as it landed in 16 of 112 tries, so it probably also has a faster way to split than this one.", "r²SCAN+rVV10": 0.41, "optB88-vdW": 0.24, "RPBE": 0.23}, {"member": "γ-TiAl(110)", "note": "Further bonds part past its top.", "rev-vdW-DF2": 0.04, "r²SCAN+rVV10": 0.02, "optB88-vdW": 0.04, "RPBE": 0.04}, {"member": "η₂-CuAl(001)", "rev-vdW-DF2": 0.68, "r²SCAN+rVV10": 0.74, "optB88-vdW": 0.74, "RPBE": 0.75}, {"member": "θ-CuAl₂(001)", "rev-vdW-DF2": 0.45, "r²SCAN+rVV10": 0.61, "optB88-vdW": 0.48, "RPBE": 0.51}, {"member": "θ-CuAl₂(101)", "note": "On PET-MAD the molecule broke as it landed in 21 of 112 tries, so it probably also has a faster way to split than this one.", "rev-vdW-DF2": 0.13, "r²SCAN+rVV10": 0.11, "optB88-vdW": 0.13, "RPBE": 0.13}]}]}